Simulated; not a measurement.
{"formula": "Ba3V2S7", "space_group": "P6_3", "property": "band gap", "method": {"name": "HSE06, without phonons or spin–orbit coupling", "program": "dft", "known_error": "In our tests on 44 magnetic insulators of 3d metals, HSE06 missed the measured gap, mostly an edge of absorption, by 0.7 eV on average, and was usually too wide."}, "notes": ["The least direct gap is taken within one spin.", "HSE06's band edges were sought on its k-mesh, at points where the ground state's bands lie at or near their edges, and where its own levels pointed to a narrower gap. So a place that symmetry doesn't fix is usually taken from those bands, and is only rough.", "HSE06 can open a false gap in a magnetic chalcogenide, pnictide or intermetallic compound of V, Cr, Fe, Co or Ni that is really a metal, or make a real gap far too wide: in one of our tests three times the measured one.", "Coordinates of k are in the reciprocal axes of the conventional cell.", "The remaining notes are on the crystal's structure and ground state.", "r²SCAN+rVV10 can choose the wrong magnetic order, or give one to a crystal that really has none."], "caution": "The crystal's structure or ground state is in some doubt; see the notes after the results.", "structure": {"cell": {"a": 11.106, "c": 5.941}, "sites": [["Ba", "6c", 0.1264, 0.3655, 0], ["V", "2a", 0, 0, 0.239], ["V", "2b", "1/3", "2/3", 0.5666], ["S", "2b", "1/3", "2/3", 0.209], ["S", "6c", 0.0685, 0.2021, 0.4884], ["S", "6c", 0.1262, 0.5967, 0.6871]], "relaxed_in": "r²SCAN+rVV10", "starting_structure": "a guess, made by putting other elements into another crystal's structure, and relaxing or resizing it with learned potentials"}, "values": {"band_gap_eV": 1.71, "gap_type": "indirect, but nearly direct", "valence_top_at": "near k = (0.07, 0.47, 0.44)", "conduction_bottom_at": "M", "least_direct_gap_eV": 1.73, "least_direct_gap_at": "M"}, "ground_state": {"method": "r²SCAN+rVV10", "program": "dft", "energy_above_hull_meV_per_atom": 0, "band_gap_eV": 0.27, "magnetic_order": "ferromagnetic", "kind_of_order_is_decided_in_this_method": false}, "notes_on_the_results": {"notes": ["Both edges belong to the majority spin.", "The remaining notes are on the crystal's structure and ground state.", "The magnetic order is undecided, since the lowest states are too close to rank with confidence.", "A distortion to a lower symmetry shifts atoms by up to 0.02 Å, which is averaged out in the structure that is given.", "Calculated moments can open a gap as narrow as this crystal's in one that is really a metal, as r²SCAN's do in TaSe₂, though a real gap may also be wider."]}, "run_times": {"this_property": ["HSE06 single point with band energies (24 atoms, 12 k-points, bands at 8 k-points, spin-polarised): 2.4 min on 32 vCPUs (AMD EPYC)."]}}